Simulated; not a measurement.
{"formula": "RbNa2BeF6", "space_group": "C2/c", "property": "relaxed structure and formation energy", "method": {"name": "r²SCAN", "program": "dft", "known_error": "On oxides and halides in our tests, it missed measured formation enthalpies by 0.07 eV per atom and volumes by 1% on average. Its competing phases and elements may have used any of our builds. Put on one zero, their energies agreed within 0.13 meV per atom in nine of ten, but about one magnetic run in fifty ended in another state."}, "notes": ["The hull is built from a list of measured and predicted phases of these elements, in the same method. Most of those were relaxed by a learned potential and then loosely by DFT, which in a few left the potential's cell as it was.", "A label such as F1 counts that element's sites, in the structure's order.", "The formation energy is relative to bcc Rb, bcc Na, hcp Be and F₂ molecules.", "Our list of phases has no other structure of this formula, so none was compared.", "Where the moments lie on non-metals, the gap in r²SCAN can be far narrower than a hybrid functional's.", "r²SCAN can choose the wrong magnetic order, or give one to a crystal that really has none."], "caution": "Some of these results are doubtful; see the notes after them.", "structure": {"cell": {"a": 9.714, "b": 12.709, "c": 6.539, "beta": 115.97}, "sites": [["Rb", "4e", 0, 0.1043, 0.25], ["Na", "8f", 0.1287, 0.3933, 0.0845], ["Be", "4e", 0, 0.8335, 0.25], ["F", "8f", 0.0688, 0.2343, 0.9671], ["F", "8f", 0.0949, 0.4506, 0.3918], ["F", "8f", 0.124, 0.0926, 0.7341]], "relaxed_in": "r²SCAN", "before_relaxation": {"source": "a calculated one from the Alexandria database", "space_group": "C2/c", "cell": {"a": 9.914, "b": 12.614, "c": 6.698, "beta": 115.83}, "sites": [["Rb", "4e", 0, 0.1096, 0.25], ["Na", "8f", 0.1343, 0.3947, 0.0857], ["Be", "4e", 0, 0.8352, 0.25], ["F", "8f", 0.0736, 0.2334, 0.9644], ["F", "8f", 0.0943, 0.4458, 0.3914], ["F", "8f", 0.1208, 0.0904, 0.7265]]}}, "values": {"formation_energy_eV_per_atom": -2.827, "energy_above_hull_meV_per_atom": 68, "cohesive_energy_eV_per_atom": 4.02, "band_gap_eV": 1.69, "gap_is_direct": false, "least_direct_gap_eV": 1.71, "density_g_per_cm3": 2.33, "volume_Å3_per_atom": 18.15, "magnetic_order": "ferromagnetic", "kind_of_order_is_decided_in_this_method": false, "net_moment_μB_per_formula_unit": 1.0, "dimensions_of_bonding": 3, "is_polar": false, "nearest_neighbours_Å": {"Be–F": 1.54, "F–F": 1.96, "Na–F": 2.15, "Rb–F": 2.77}, "neighbours": {"Rb": "8 F (6 at 2.77 to 2.86 and 2 at 3.66 Å) and 3 Be (2 at 3.36 and 1 at 3.44 Å) [2 more F at 4.05 Å]", "Na": "5 F at 2.15 to 2.36 Å", "Be": "4 F (2 at 1.54 and 2 at 1.57 Å) [BeF₄ tetrahedron]", "F1": "1 Be at 1.54 Å, 1 Na at 2.15 Å and 1 Rb at 2.77 Å", "F2": "1 F at 1.96 Å, 3 Na (2 at 2.29 and 1 at 2.36 Å) and 1 Rb at 3.66 Å", "F3": "1 Be at 1.57 Å, 1 Na at 2.17 Å and 2 Rb at 2.80 and 2.86 Å"}, "shortest_distances_of_other_pairs_Å": {"Na–Be": 3.37, "Na–Na": 3.52}, "lowest_mixture_of_other_formulas": [{"formula": "Na2BeF4", "space_group": "Pnma", "share_of_atoms": 0.467, "formation_energy_eV_per_atom": -3.252, "structure_is_from": "the Materials Project"}, {"formula": "Rb3NaBe2F8", "space_group": "P-3m1", "share_of_atoms": 0.233, "formation_energy_eV_per_atom": -3.3, "structure_is_from": "the Materials Project"}, {"formula": "RbF3", "space_group": "R-3m", "share_of_atoms": 0.2, "formation_energy_eV_per_atom": -1.562, "structure_is_from": "our own calculations"}, {"formula": "NaF", "space_group": "Fm-3m", "share_of_atoms": 0.1, "formation_energy_eV_per_atom": -2.951, "structure_is_from": "the Materials Project"}], "energy_above_that_mixture_meV_per_atom": 68}, "notes_on_the_results": {"notes": ["DFT reaches this structure both by itself and after a learned potential has taken the relaxation's first steps. No distortion of lower symmetry was looked for, except any that an order of spins or orbitals brings, so the crystal may be unstable against one.", "The lowest orders that were compared lie within 1 meV per magnetic atom of each other, so in this method the crystal would order only below about 10 K, if at all, unless other pairs of spins couple more strongly.", "Through its 5 F, Na shares edges with 2 Na, and corners with 2 Na (Na–F–Na 136°) and 2 Be. Through its 4 F, Be shares corners with 4 Na. That count leaves out Rb.", "The magnetic order is undecided, since the lowest states are too close to rank with confidence.", "The band gap is indirect, from Γ to the zone-boundary point k = (0.5, 0.5, 0). Both edges of the gap belong to the minority spin. The least direct gap within one spin lies at Γ. Here k is in the reciprocal axes of the conventional cell."]}, "run_times": {"relaxation_and_ground_state": ["The learned potential PET-MAD, first guess at the structure, which DFT may not use (20 atoms): 13 s on 4 vCPUs (AMD EPYC).", "r²SCAN single point, 9 runs (20 atoms): from 9 s (24 k-points, light settings) to 29 s (36 k-points, spin-polarised) on 4 vCPUs (Intel Xeon), summing to 3.1 min.", "r²SCAN single point, 9 runs (spin-polarised): from 7 s (40 atoms, 12 k-points, light settings) to 33 s (20 atoms, 100 k-points) on 16 vCPUs (Intel Xeon), summing to 2.1 min.", "r²SCAN relaxation, 2 runs (20 atoms, spin-polarised): 9 s (24 k-points, 4 steps) and 22 s (60 k-points, 7 steps) on 16 vCPUs (Intel Xeon).", "r²SCAN single point (20 atoms, 24 k-points, spin-polarised, light settings): 55 s on 4 vCPUs (Intel Xeon).", "r²SCAN single point, 2 runs (20 atoms, 24 k-points, spin-polarised, light settings): 11 to 23 s each on 16 vCPUs (Intel Xeon).", "r²SCAN single point with band energies, 2 runs (20 atoms, 100 k-points, spin-polarised): 25 s (bands at 20 k-points) and 31 s (bands at 89 k-points) on 16 vCPUs (Intel Xeon).", "Together these used 83 vCPU-minutes."]}}